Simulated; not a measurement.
{"formula": "SrLaAsS", "space_group": "R3m", "property": "relaxed structure and formation energy", "method": {"name": "r²SCAN+rVV10", "program": "dft"}, "notes": ["A learned potential took the relaxation's first steps, and DFT finished it. No distortion of lower symmetry was looked for, except any that an order of spins or orbitals brings, so the crystal may be unstable against one.", "The hull is built from a list of measured and predicted phases of these elements, in the same method. Most of those were relaxed by a learned potential and then loosely by DFT, which in a few left the potential's cell as it was.", "Our list of phases has no other structure of this formula, so none was compared."], "caution": "Some of these results are doubtful; see the notes after them.", "structure": {"cell": {"a": 4.339, "c": 21.114}, "sites": [["Sr", "3a", 0, 0, 0], ["La", "3a", 0, 0, 0.4989], ["As", "3a", 0, 0, 0.7552], ["S", "3a", 0, 0, 0.2475]], "relaxed_in": "r²SCAN+rVV10", "before_relaxation": {"source": "a calculated one from the Alexandria database", "space_group": "R3m", "cell": {"a": 4.36, "c": 21.252}, "sites": [["Sr", "3a", 0, 0, 0], ["La", "3a", 0, 0, 0.4991], ["As", "3a", 0, 0, 0.7555], ["S", "3a", 0, 0, 0.2466]]}}, "values": {"formation_energy_eV_per_atom": -2.087, "energy_above_hull_meV_per_atom": 75, "cohesive_energy_eV_per_atom": 5.16, "band_gap_eV": 0.98, "gap_is_direct": false, "least_direct_gap_eV": 1.24, "density_g_per_cm3": 4.83, "volume_Å3_per_atom": 28.69, "magnetic_order": "none", "dimensions_of_bonding": 3, "is_polar": true, "nearest_neighbours_Å": {"La–As": 2.99, "La–S": 3.04, "Sr–S": 3.09}, "neighbours": {"Sr": "3 S at 3.09 Å and 3 As at 3.13 Å [SrS₃As₃ octahedron]", "La": "3 As at 2.99 Å and 3 S at 3.04 Å [LaAs₃S₃ octahedron]", "As": "3 La at 2.99 Å and 3 Sr at 3.13 Å", "S": "3 La at 3.04 Å and 3 Sr at 3.09 Å"}, "lowest_mixture_of_other_formulas": [{"formula": "LaAs", "space_group": "Fm-3m", "share_of_atoms": 0.5, "formation_energy_eV_per_atom": -1.834, "structure_is_from": "the Materials Project"}, {"formula": "SrS", "space_group": "Fm-3m", "share_of_atoms": 0.5, "formation_energy_eV_per_atom": -2.489, "structure_is_from": "the Materials Project"}], "energy_above_that_mixture_meV_per_atom": 75}, "notes_on_the_results": {"notes": ["Through its 3 As and 3 S, Sr shares edges with 6 Sr and 6 La, and corners with 6 La. Through its 3 As and 3 S, La shares edges with 6 Sr and 6 La, and corners with 6 Sr.", "The formation energy is relative to fcc Sr (ferromagnetic in r²SCAN+rVV10, unlike the real metal; the moments lower that metal by about 8 meV per Sr atom), double hcp La, grey As and orthorhombic S₈.", "No moments survive from a start with parallel spins.", "The band gap is indirect, from Γ to the zone-boundary point k = (0, 0.5, 1). The least direct gap lies at the zone-boundary point k = (0, 0.5, 1). Here k is in the reciprocal axes of the conventional cell.", "At its size, the gap in r²SCAN+rVV10 is typically 20 to 40% too narrow, by our tests, and can be under half the real one."], "on_the_method": {"known_error": "On compounds with a large volume per atom in our tests, it missed measured formation enthalpies by 0.06 eV per atom and volumes by 1.7% on average. Its competing phases and elements may have used any of our builds. Put on one zero, their energies agreed within 0.13 meV per atom in nine of ten, but about one magnetic run in fifty ended in another state."}}, "run_times": {"relaxation_and_ground_state": ["The learned potential PET-MAD, first guess at the structure, which DFT may not use (4 atoms): 13 s on 4 vCPUs (AMD EPYC).", "r²SCAN+rVV10 single point, 2 runs (4 atoms): 9 s (392 k-points) and 10 s (108 k-points, spin-polarised) on 4 vCPUs (AMD EPYC).", "r²SCAN+rVV10 relaxation (4 atoms, 196 k-points, 5 steps): 14 s on 4 vCPUs (AMD EPYC).", "r²SCAN+rVV10 single point with band energies, 3 runs (4 atoms, 196 k-points): from 8 s (bands at 32 k-points) to 14 s (bands at 150 k-points) on 4 vCPUs (AMD EPYC), summing to 30 s.", "Together these used 5.1 vCPU-minutes."]}}